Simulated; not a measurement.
{"material": "amorphous Hf₈₃Sc₁₁Ta₆ oxide", "family": "amorphous high-κ oxides", "design": {"base": "Hf", "second": "Sc", "second_percent": 11, "third": "Ta", "third_percent": 6, "fourth": null, "fourth_percent": 0, "nitrogen": 0}, "nominal_atomic_percent": {"Hf": 27.9, "O": 66.39, "Sc": 3.7, "Ta": 2.02}, "method": "One cell of this glass, which learned potentials quenched from the melt and DFT then relaxed. One cell's values scatter about the glass's. Springs kept the hot anions from pairing. So fast a quench leaves more disorder than a real glass has, and the composition may really crystallise or unmix. VASP then calculated the cells in r²SCAN+rVV10 at one k-point, without spin. A cell counts as relaxed if no force is over 0.15 eV/Å. A learned potential proposes how the ions follow a strain or a field, and directions in which it slides are pinned. That can leave one cell's modulus a fifth too high. The moduli are Voigt's averages, an upper bound. Neighbours are counted within 1.32 times the cation's usual distance to its three nearest anions, and their means are over the cations. The mean bond length averages each kind of bond's median. The formation energy is from the elements' crystals and molecules, whose runs had their own cutoff and k-meshes, with no correction. The electrons' responses are plain r²SCAN's. The spectrum is of independent electrons on a finer mesh, with the empty bands raised by HSE06's shift. Tauc's line is fitted where α is 30,000 to 200,000 per cm, and no gap is given where it ends well below the cells' lowest transitions. The index is at 633 nm, from ε∞ in a finite field, with that spectrum's dispersion.", "check_against_measurements": {"summary": "Against measurements on dense films and bulk glasses of oxides and oxynitrides, this method's mean error, and its root-mean-square error in a change, were: density 1% low and 5% (45 cases); Young's modulus 18% low and 21% (29 cases); index 1% high and 3% (34 cases); dielectric constant κ 3% low and 37% (76 cases); Tauc gap 13% low and 23% (31 cases, and 1 with no value). Over amorphous materials of all sorts, they were 1% high and 2% for 50 bond lengths, and 1% high and 13% for 53 coordination numbers. No formation energy or thermal conductivity was compared.", "properties": {"density": {"bar": "met", "least_change_taken_as_resolved": "12%"}, "Young's modulus": {"bar": "missed, with an error in a change of 21% (23% among films), against a bar of 11% and 64% for predicting no change", "least_change_taken_as_resolved": "26%"}, "refractive index": {"bar": "missed, with an error in a change of 4.1% among films, against a bar of 3.5% and 19% for predicting no change", "least_change_taken_as_resolved": "7%"}, "dielectric constant κ": {"bar": "missed, with an error in a change of 37% (45% among films), against a bar of 15% and 90% for predicting no change", "least_change_taken_as_resolved": "57%"}, "Tauc gap": {"bar": "missed, with an error in a change of 23%, against a bar of 9% and 39% for predicting no change", "least_change_taken_as_resolved": "26%"}, "mean bond length": {"bar": "missed, with an error in a change of 2.7% among films, against a bar of 2% and 22% for predicting no change", "least_change_taken_as_resolved": "4%"}, "mean coordination number": {"bar": "missed, with an error in a change of 13% (15% among films), against a bar of 10% and 69% for predicting no change", "least_change_taken_as_resolved": "17%"}}}, "atoms_in_the_cell": {"Hf": 28, "O": 67, "Sc": 4, "Ta": 2}, "density_g_per_cm3": 9.288, "youngs_modulus_gpa": 164.885, "mean_coordination": 6.647, "mean_bond_length_angstrom": 2.116, "formation_energy_ev_per_atom": -3.73, "static_dielectric_constant": 23.167, "refractive_index": 2.139, "tauc_gap_ev": 5.136, "bulk_modulus_gpa": 134.953, "shear_modulus_gpa": 63.595, "electronic_dielectric_constant": 4.44, "hse06_gap_between_levels_at_gamma_ev": 5.143, "failures": [], "structure_from_the_learned_potential": {"cubic_cell_side_angstrom": 10.577, "positions_angstrom": {"Hf": [[0.737, 7.282, 6.298], [10.015, 0.39, 5.228], [10.167, 10.118, 0.278], [5.57, 7.81, 6.937], [6.132, 6.281, 1.192], [6.777, 9.364, 10.305], [1.079, 3.253, 5.165], [7.464, 0.165, 2.784], [2.977, 9.746, 9.412], [1.046, 1.524, 8.071], [0.633, 8.229, 3.213], [4.789, 1.679, 7.968], [8.732, 6.541, 9.558], [6.036, 4.539, 8.879], [3.716, 5.035, 6.445], [1.965, 0.653, 2.387], [8.243, 1.938, 8.252], [0.009, 3.243, 0.387], [7.528, 2.778, 4.713], [5.91, 0.117, 5.424], [3.241, 3.805, 0.43], [4.184, 8.668, 2.213], [2.751, 10.336, 5.567], [8.753, 9.15, 7.827], [9.312, 5.578, 3.089], [2.112, 5.537, 2.969], [1.013, 4.63, 8.342], [3.633, 6.852, 9.486]], "O": [[9.645, 9.007, 5.97], [4.176, 8.454, 8.31], [3.207, 10.202, 0.851], [5.244, 7.056, 2.823], [0.091, 5.001, 6.491], [4.857, 5.228, 10.487], [2.111, 8.042, 9.786], [4.751, 6.456, 5.536], [3.455, 10.053, 3.523], [2.564, 7.498, 2.268], [2.877, 4.442, 4.701], [5.849, 10.094, 1.533], [7.27, 6.783, 5.788], [1.203, 1.168, 6.085], [9.65, 0.537, 7.341], [4.925, 6.088, 8.012], [5.887, 1.388, 3.788], [8.706, 2.407, 10.448], [2.215, 6.155, 7.319], [3.828, 4.583, 2.312], [4.82, 3.648, 7.41], [7.06, 8.114, 8.615], [2.046, 3.353, 7.072], [1.06, 10.183, 4.144], [10.198, 5.177, 9.769], [0.455, 4.658, 3.818], [1.476, 4.277, 1.396], [6.514, 1.077, 7.092], [1.728, 8.968, 6.633], [2.521, 5.181, 9.628], [6.539, 2.632, 9.092], [6.918, 4.83, 2.395], [5.157, 10.563, 9.511], [9.842, 7.065, 4.648], [9.863, 2.377, 4.822], [8.244, 4.677, 4.581], [7.969, 0.005, 9.118], [5.852, 2.625, 1.284], [8.284, 10.23, 1.01], [9.546, 8.538, 9.721], [2.974, 0.615, 7.952], [9.592, 7.106, 7.66], [1.568, 2.913, 9.683], [7.535, 7.49, 0.481], [5.697, 3.844, 4.68], [1.736, 7.088, 4.54], [4.864, 7.869, 0.314], [4.105, 2.446, 9.778], [7.384, 4.948, 10.521], [3.321, 2.055, 1.711], [0.085, 6.702, 2.116], [7.95, 3.235, 6.669], [7.173, 9.162, 6.362], [7.818, 7.041, 3.252], [10.122, 2.901, 8.325], [7.973, 0.714, 4.901], [2.198, 2.067, 3.895], [6.599, 9.264, 3.929], [9.33, 4.208, 1.647], [0.948, 0.038, 9.426], [0.797, 9.497, 1.643], [4.212, 1.251, 5.87], [4.551, 9.24, 5.888], [9.202, 9.531, 3.512], [8.073, 2.173, 2.675], [0.37, 1.417, 1.265], [7.636, 5.468, 8.179]], "Sc": [[4.186, 2.905, 3.579], [4.753, 1.096, 0.626], [6.238, 5.769, 4.233], [8.672, 5.254, 6.484]], "Ta": [[8.145, 8.268, 4.717], [7.559, 3.319, 1.165]]}}, "structure_relaxed_by_dft": {"cubic_cell_side_angstrom": 10.573, "positions_angstrom": {"Hf": [[0.736, 7.274, 6.302], [10.0, 0.39, 5.223], [10.162, 10.131, 0.274], [5.564, 7.801, 6.932], [6.131, 6.277, 1.192], [6.777, 9.358, 10.294], [1.075, 3.255, 5.171], [7.459, 0.171, 2.772], [2.97, 9.733, 9.397], [1.047, 1.524, 8.062], [0.663, 8.22, 3.198], [4.791, 1.67, 7.964], [8.738, 6.547, 9.561], [6.047, 4.536, 8.873], [3.706, 5.019, 6.475], [1.969, 0.64, 2.391], [8.254, 1.946, 8.24], [0.039, 3.261, 0.472], [7.525, 2.78, 4.708], [5.906, 0.119, 5.417], [3.264, 3.799, 0.443], [4.204, 8.671, 2.214], [2.744, 10.345, 5.575], [8.74, 9.15, 7.817], [9.338, 5.592, 3.108], [2.167, 5.537, 3.004], [0.991, 4.618, 8.341], [3.617, 6.83, 9.483]], "O": [[9.632, 9.004, 5.963], [4.159, 8.43, 8.311], [3.205, 10.186, 0.858], [5.239, 7.054, 2.828], [0.107, 5.022, 6.462], [4.855, 5.211, 10.487], [2.11, 8.033, 9.817], [4.739, 6.449, 5.545], [3.462, 10.046, 3.528], [2.566, 7.497, 2.287], [2.884, 4.43, 4.716], [5.842, 10.08, 1.525], [7.263, 6.787, 5.797], [1.19, 1.181, 6.067], [9.643, 0.523, 7.338], [4.934, 6.075, 8.015], [5.88, 1.391, 3.775], [8.749, 2.442, 10.409], [2.212, 6.164, 7.341], [3.864, 4.573, 2.33], [4.822, 3.638, 7.421], [7.057, 8.107, 8.607], [2.069, 3.362, 7.069], [1.059, 10.173, 4.141], [10.186, 5.151, 9.768], [0.478, 4.664, 3.806], [1.508, 4.313, 1.413], [6.52, 1.074, 7.086], [1.712, 8.978, 6.636], [2.531, 5.138, 9.608], [6.534, 2.624, 9.091], [6.874, 4.798, 2.386], [5.143, 10.55, 9.497], [9.85, 7.084, 4.639], [9.846, 2.385, 4.821], [8.228, 4.684, 4.571], [7.964, 0.012, 9.11], [5.864, 2.598, 1.248], [8.277, 10.229, 1.003], [9.534, 8.552, 9.719], [2.97, 0.6, 7.911], [9.599, 7.108, 7.665], [1.501, 2.909, 9.674], [7.537, 7.493, 0.478], [5.691, 3.84, 4.695], [1.744, 7.063, 4.55], [4.871, 7.85, 0.317], [4.069, 2.421, 9.77], [7.383, 4.964, 10.518], [3.327, 2.052, 1.722], [0.033, 6.75, 2.083], [7.918, 3.247, 6.661], [7.166, 9.161, 6.352], [7.802, 7.019, 3.256], [10.126, 2.915, 8.167], [7.957, 0.721, 4.897], [2.196, 2.062, 3.9], [6.582, 9.268, 3.926], [9.314, 4.216, 1.675], [0.963, 0.051, 9.435], [0.792, 9.504, 1.64], [4.21, 1.27, 5.846], [4.543, 9.251, 5.909], [9.18, 9.556, 3.512], [8.076, 2.166, 2.657], [0.381, 1.418, 1.29], [7.649, 5.467, 8.179]], "Sc": [[4.191, 2.871, 3.617], [4.738, 1.08, 0.623], [6.22, 5.759, 4.231], [8.669, 5.244, 6.479]], "Ta": [[8.136, 8.268, 4.708], [7.559, 3.326, 1.156]]}}, "run_times": ["melt and quench on the learned potential PET-MAD-S 1.6 (with VASP's single points, to correct its pressure), 6 runs (99 to 101 atoms): 7,357 to 10,701 s each on 4 vCPUs (AMD EPYC).", "r²SCAN+rVV10 relaxation in VASP, 6 runs (99 to 101 atoms): 511 to 1,324 s each on 16 vCPUs (AMD EPYC).", "r²SCAN response to a field in VASP, 4 runs (101 atoms): 1,834 to 2,826 s each on 16 vCPUs (AMD EPYC, Intel Xeon).", "r²SCAN+rVV10 force constants in VASP, 4 runs (101 atoms): 600 to 952 s each on 16 vCPUs (AMD EPYC, Intel Xeon).", "r²SCAN+rVV10 elastic constants in VASP, 6 runs (99 to 101 atoms): 1,278 to 2,597 s each on 16 vCPUs (AMD EPYC, Intel Xeon).", "HSE06 levels in VASP, 4 runs (101 atoms): 301 to 388 s each on 16 vCPUs (AMD EPYC).", "r²SCAN optical spectrum in VASP, 4 runs (101 atoms): 608 to 939 s each on 16 vCPUs (AMD EPYC, Intel Xeon)."]}